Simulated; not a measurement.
{"material": "Au(111) on CaSnO₃(001) (orthorhombic perovskite structure)", "family": "metal films on oxides and halides", "design": {"metal": "Au(111)", "substrate": "CaSnO3(001)"}, "interface": "Au(111) on CaSnO₃(001) (orthorhombic perovskite structure)", "metal_structure": "fcc", "model": "A clean film on a clean face, at 0 K. It is strained to a common cell with at least six of its atoms to a layer, and never to a smaller one or a multiple of that, even where the two lattices match, so it usually meets the face at many different sites. The work of adhesion is the work to part them, or twice the metal's surface energy if that is less. The contact angle follows from it by the Young–Dupré equation.", "method": "r²SCAN+rVV10 with PAW at 450 eV, in the DFT code. The learned potential PET-MAD searched for the face's reconstruction and the film's placing, and DFT relaxed the lowest that it found, with the ceramic's lower half held and the film's outer layers rigid. There is no dipole correction. Each material's crystal and surface energy, and an insulator's band edges, were calculated once beforehand, and aren't among this design's timed runs.", "check_against_measurements": {"summary": "The work of adhesion was compared with published wetting, mostly read at second hand (Harding 1970, Ogino 1973, Li 1992, Gladkikh 2015, and others). Nearly all is of liquid drops, whose works were divided by 0.78, the median ratio of the liquids' measured tensions to the calculated surface energies. On 46 pairs, changes were 0.73 J/m² off, against 0.84 for predicting none, but changes of substrate alone were no better than predicting none, and Fe, Co and Ni on silica came out about 1 J/m² too low. So the least change is supported only for a change of metal. A single contact angle, fitted to all pairs, does better, at 0.60. Pairs that reacted in the laboratory were left out, though some are allowed here, such as Ti on MgO. The angle was not scored, and the height and the barrier are unchecked. Three pairs that were found later, on Y₂O₃ and BaTiO₃, were missed by 0.4 to 0.6 J/m², and leave those figures nearly as they are. Only 16 of the listed crystals were compared, so the rest are unchecked, as are films of Sb, Bi and compounds.", "properties": {"work of adhesion": {"bar": "missed, with an error in a change of 0.73 J/m² where at most 0.45 was allowed, and 73% of signs right where 80% were needed", "least_change_taken_as_resolved": "0.8 J/m²"}}, "failed": {"a work of adhesion's change between two substrates": "an error in a change of 0.68 J/m², against a bar of 0.45 and 0.60 for predicting no change"}}, "caution": "Some of these results are doubtful; see the notes after them.", "work_of_adhesion_J_per_m2": 1.06, "work_to_part_J_per_m2": 1.06, "work_to_part_before_sides_relax_J_per_m2": 1.56, "work_to_part_by_PET_MAD_J_per_m2": 0.51, "given_back_as_sides_relax_J_per_m2": {"film": 0.16, "ceramic": 0.35}, "contact_angle_degrees": 98, "metal_surface_energy_J_per_m2": 1.22, "ceramic_surface_energy_mean_of_both_faces_J_per_m2": 1.63, "first_layer_above_highest_ceramic_atom_angstrom": 2.04, "first_layer_to_nearest_ceramic_atom": {"Au–O": {"least_angstrom": 2.15, "mean_angstrom": 2.79, "film_atoms": 12, "film_atoms_near_the_least": 6, "near_means_within_angstrom": 0.35}, "Au–Ca": {"least_angstrom": 3.13, "mean_angstrom": 3.42, "film_atoms": 12, "film_atoms_near_the_least": 7, "near_means_within_angstrom": 0.35}, "Au–Sn": {"least_angstrom": 2.85, "mean_angstrom": 3.48, "film_atoms": 12, "film_atoms_near_the_least": 4, "near_means_within_angstrom": 0.35}}, "in_the_top_angstrom_of_a_cell_of_the_bare_face": "3 O, 2 Ca and 2 Sn", "area_angstrom2": 89.2, "film_principal_strains": [0.0448, -0.0221], "angle_as_laid_between_film_shortest_in_plane_bond_and_face_shortest_repeat_degrees": 0.0, "k_mesh": [5, 2, 1], "electron_barrier_with_HSE06_edges_eV": 1.35, "ceramic_HSE06_gap_on_its_mesh_eV": 4.28, "barrier_range_over_the_middle_atoms_eV": 0.52, "barrier_definition": "The bulk's HSE06 conduction edge, lined up on the electrostatic potential at the slab's middle atoms, less the slab's r²SCAN+rVV10 Fermi level. The range is the span of those atoms' line-ups. That span is between single sites of a thin, relaxed slab, and isn't the mean's error. In 173 test designs the innermost atoms alone moved the mean by at most about 0.25 eV.", "bulk_HSE06_and_r2SCAN_edges_seconds_on_16_CPUs": 194, "crystals": ["CaSnO₃ is indexed in Pnma, with a = 5.670 Å, b = 7.870 Å, c = 5.498 Å, as DFT relaxed it. It started from the Crystallography Open Database's entry 9015404, which PET-MAD relaxed first."], "structure_relaxed_by_PET_MAD": {"cell_angstrom": [[5.67, 0.0, 0.0], [0.0, 15.74, 0.0], [0.0, 0.0, 30.385]], "elements": ["O", "O", "O", "O", "O", "O", "Ca", "Ca", "Sn", "Sn", "Sn", "Sn", "Ca", "Ca", "O", "O", "O", "O", "O", "O", "O", "O", "O", "O", "O", "O", "Ca", "Ca", "Sn", "Sn", "Sn", "Sn", "Ca", "Ca", "O", "O", "O", "O", "O", "O", "O", "O", "O", "O", "O", "O", "Ca", "Ca", "Sn", "Sn", "Sn", "Sn", "Ca", "Ca", "O", "O", "O", "O", "O", "O", "O", "O", "O", "O", "O", "O", "Ca", "Ca", "Sn", "Sn", "Sn", "Sn", "Ca", "Ca", "O", "O", "O", "O", "O", "O", "Au", "Au", "Au", "Au", "Au", "Au", "Au", "Au", "Au", "Au", "Au", "Au", "Au", "Au", "Au", "Au", "Au", "Au", "Au", "Au", "Au", "Au", "Au", "Au", "Au", "Au", "Au", "Au", "Au", "Au", "Au", "Au", "Au", "Au", "Au", "Au", "Au", "Au", "Au", "Au", "Au", "Au", "Au", "Au", "Au", "Au", "Au", "Au"], "positions_angstrom": [[4.706, 3.852, 5.5], [4.706, 11.722, 5.5], [4.706, 0.076, 5.5], [4.706, 7.945, 5.5], [2.537, 5.898, 5.722], [2.537, 13.768, 5.722], [0.12, 1.964, 6.239], [0.12, 9.834, 6.239], [3.008, 15.654, 6.45], [3.008, 7.784, 6.45], [3.008, 4.014, 6.45], [3.008, 11.884, 6.45], [0.145, 5.899, 5.983], [0.145, 13.769, 5.983], [2.511, 1.964, 6.548], [2.511, 9.834, 6.548], [1.186, 4.284, 7.424], [1.186, 12.154, 7.424], [1.186, 7.514, 7.425], [1.186, 15.384, 7.425], [3.879, 4.288, 8.237], [3.879, 12.158, 8.237], [3.878, 7.512, 8.238], [3.878, 15.382, 8.238], [5.418, 1.965, 8.521], [5.418, 9.835, 8.521], [2.519, 5.899, 9.153], [2.519, 13.769, 9.153], [0.018, 0.006, 9.113], [0.018, 7.876, 9.113], [0.017, 3.926, 9.112], [0.017, 11.796, 9.112], [3.108, 1.966, 9.19], [3.108, 9.836, 9.19], [0.235, 5.901, 9.661], [0.235, 13.771, 9.661], [1.697, 3.507, 10.229], [1.697, 11.377, 10.229], [1.697, 0.428, 10.229], [1.697, 8.298, 10.229], [4.568, 3.526, 10.853], [4.555, 11.376, 10.844], [4.552, 0.426, 10.844], [4.565, 8.278, 10.85], [3.079, 5.9, 11.372], [3.072, 13.77, 11.414], [0.291, 1.941, 11.847], [0.292, 9.857, 11.841], [2.86, 0.011, 11.935], [2.847, 7.869, 11.902], [2.846, 3.93, 11.904], [2.862, 11.789, 11.934], [5.379, 5.896, 11.839], [5.417, 13.772, 11.958], [2.602, 1.98, 12.505], [2.6, 9.821, 12.503], [1.079, 4.36, 12.87], [1.128, 12.184, 12.971], [1.076, 7.44, 12.863], [1.122, 15.363, 12.97], [3.929, 4.284, 13.665], [4.032, 12.183, 13.658], [3.928, 7.517, 13.664], [4.032, 15.35, 13.654], [5.396, 2.011, 14.254], [5.396, 9.788, 14.251], [2.903, 5.902, 14.991], [2.642, 13.767, 14.724], [0.091, 15.751, 14.716], [0.088, 7.794, 14.557], [0.087, 4.003, 14.561], [0.095, 11.786, 14.71], [3.048, 2.046, 14.751], [3.048, 9.754, 14.748], [5.391, 5.9, 15.321], [5.898, 13.766, 15.273], [1.755, 3.806, 15.624], [1.916, 11.529, 15.564], [1.922, 0.259, 15.554], [1.756, 7.993, 15.618], [5.046, 11.178, 17.532], [7.909, 11.213, 17.739], [6.425, 13.759, 17.799], [5.01, 16.33, 17.519], [9.326, 13.756, 17.817], [7.866, 16.321, 17.725], [6.847, 19.062, 17.786], [5.385, 21.652, 17.85], [9.71, 18.999, 17.751], [8.26, 21.633, 18.019], [6.796, 8.514, 17.771], [9.664, 8.522, 17.741], [5.351, 9.526, 20.067], [8.164, 9.523, 20.091], [6.646, 12.108, 20.141], [5.191, 14.73, 20.157], [9.492, 12.062, 20.129], [8.014, 14.719, 20.145], [6.628, 17.332, 20.065], [5.35, 19.934, 20.16], [9.47, 17.265, 20.062], [8.187, 19.879, 20.211], [6.761, 22.624, 20.198], [9.626, 22.636, 20.216], [5.306, 7.768, 22.518], [8.141, 7.768, 22.518], [6.723, 10.391, 22.518], [5.306, 13.014, 22.518], [9.558, 10.391, 22.518], [8.141, 13.014, 22.518], [6.723, 15.638, 22.518], [5.306, 18.261, 22.518], [9.558, 15.638, 22.518], [8.141, 18.261, 22.518], [6.723, 20.884, 22.518], [9.558, 20.884, 22.518], [5.306, 11.265, 24.885], [8.141, 11.265, 24.885], [6.723, 13.889, 24.885], [5.306, 16.512, 24.885], [9.558, 13.889, 24.885], [8.141, 16.512, 24.885], [6.723, 19.135, 24.885], [5.306, 21.759, 24.885], [9.558, 19.135, 24.885], [8.141, 21.759, 24.885], [6.723, 8.642, 24.885], [9.558, 8.642, 24.885]]}, "structure_relaxed_by_DFT": {"cell_angstrom": [[5.67, 0.0, 0.0], [0.0, 15.74, 0.0], [0.0, 0.0, 30.385]], "elements": ["O", "O", "O", "O", "O", "O", "Ca", "Ca", "Sn", "Sn", "Sn", "Sn", "Ca", "Ca", "O", "O", "O", "O", "O", "O", "O", "O", "O", "O", "O", "O", "Ca", "Ca", "Sn", "Sn", "Sn", "Sn", "Ca", "Ca", "O", "O", "O", "O", "O", "O", "O", "O", "O", "O", "O", "O", "Ca", "Ca", "Sn", "Sn", "Sn", "Sn", "Ca", "Ca", "O", "O", "O", "O", "O", "O", "O", "O", "O", "O", "O", "O", "Ca", "Ca", "Sn", "Sn", "Sn", "Sn", "Ca", "Ca", "O", "O", "O", "O", "O", "O", "Au", "Au", "Au", "Au", "Au", "Au", "Au", "Au", "Au", "Au", "Au", "Au", "Au", "Au", "Au", "Au", "Au", "Au", "Au", "Au", "Au", "Au", "Au", "Au", "Au", "Au", "Au", "Au", "Au", "Au", "Au", "Au", "Au", "Au", "Au", "Au", "Au", "Au", "Au", "Au", "Au", "Au", "Au", "Au", "Au", "Au", "Au", "Au"], "positions_angstrom": [[4.706, 3.852, 5.5], [4.706, 11.722, 5.5], [4.706, 0.076, 5.5], [4.706, 7.945, 5.5], [2.537, 5.898, 5.722], [2.537, 13.768, 5.722], [0.12, 1.964, 6.239], [0.12, 9.834, 6.239], [3.008, 15.654, 6.45], [3.008, 7.784, 6.45], [3.008, 4.014, 6.45], [3.008, 11.884, 6.45], [0.145, 5.899, 5.983], [0.145, 13.769, 5.983], [2.511, 1.964, 6.548], [2.511, 9.834, 6.548], [1.186, 4.284, 7.424], [1.186, 12.154, 7.424], [1.186, 7.514, 7.425], [1.186, 15.384, 7.425], [3.879, 4.288, 8.237], [3.879, 12.158, 8.237], [3.878, 7.512, 8.238], [3.878, 15.382, 8.238], [5.418, 1.965, 8.521], [5.418, 9.835, 8.521], [2.519, 5.899, 9.153], [2.519, 13.769, 9.153], [0.018, 0.006, 9.113], [0.018, 7.876, 9.113], [0.017, 3.926, 9.112], [0.017, 11.796, 9.112], [3.108, 1.966, 9.19], [3.108, 9.836, 9.19], [0.235, 5.901, 9.661], [0.235, 13.771, 9.661], [1.697, 3.507, 10.229], [1.697, 11.377, 10.229], [1.697, 0.428, 10.229], [1.697, 8.298, 10.229], [4.56, 3.51, 10.826], [4.556, 11.364, 10.816], [4.555, 0.434, 10.816], [4.56, 8.291, 10.826], [3.084, 5.898, 11.363], [3.094, 13.767, 11.359], [0.319, 1.957, 11.808], [0.32, 9.84, 11.809], [2.872, -0.002, 11.908], [2.86, 7.87, 11.904], [2.859, 3.926, 11.905], [2.875, 11.796, 11.91], [5.393, 5.896, 11.936], [5.406, 13.766, 11.956], [2.622, 1.964, 12.461], [2.624, 9.831, 12.463], [1.13, 4.35, 12.928], [1.148, 12.207, 12.925], [1.129, 7.446, 12.924], [1.146, 15.324, 12.925], [3.995, 4.341, 13.606], [4.049, 12.22, 13.59], [3.996, 7.451, 13.605], [4.043, 15.307, 13.586], [5.416, 1.96, 14.101], [5.42, 9.83, 14.11], [2.569, 5.892, 14.66], [2.631, 13.765, 14.667], [0.1, 15.744, 14.653], [0.063, 7.871, 14.635], [0.06, 3.915, 14.637], [0.11, 11.784, 14.654], [3.111, 1.975, 14.687], [3.114, 9.813, 14.689], [5.854, 5.894, 15.212], [5.912, 13.762, 15.221], [1.861, 3.672, 15.496], [1.948, 11.553, 15.475], [1.94, 0.236, 15.472], [1.866, 8.107, 15.496], [4.967, 11.191, 17.337], [7.842, 11.3, 17.633], [6.373, 13.769, 17.638], [4.908, 16.329, 17.307], [9.288, 13.784, 17.696], [7.767, 16.278, 17.611], [7.485, 19.141, 17.64], [6.003, 21.643, 17.625], [10.317, 19.093, 17.287], [8.897, 21.634, 17.724], [7.464, 8.455, 17.614], [10.296, 8.424, 17.303], [5.621, 9.641, 19.783], [8.447, 9.63, 19.891], [6.834, 12.253, 19.989], [5.314, 14.93, 19.944], [9.696, 12.175, 19.948], [8.149, 14.898, 19.989], [6.757, 17.519, 19.874], [5.507, 20.093, 19.916], [9.605, 17.506, 19.764], [8.369, 20.078, 20.024], [7.081, 22.726, 19.965], [9.938, 22.835, 19.965], [5.483, 7.958, 22.268], [8.318, 7.958, 22.268], [6.901, 10.581, 22.268], [5.483, 13.204, 22.268], [9.736, 10.581, 22.268], [8.318, 13.204, 22.268], [6.901, 15.828, 22.268], [5.483, 18.451, 22.268], [9.736, 15.828, 22.268], [8.318, 18.451, 22.268], [6.901, 21.074, 22.268], [9.736, 21.074, 22.268], [5.483, 11.456, 24.635], [8.318, 11.456, 24.635], [6.901, 14.079, 24.635], [5.483, 16.702, 24.635], [9.736, 14.079, 24.635], [8.318, 16.702, 24.635], [6.901, 19.326, 24.635], [5.483, 21.949, 24.635], [9.736, 19.326, 24.635], [8.318, 21.949, 24.635], [6.901, 8.832, 24.635], [9.736, 8.832, 24.635]]}, "notes_on_the_results": {"warnings": ["The first layer's atoms have moved sideways against one another by 0.5 Å in rms, so that layer has turned or rearranged under the rest of the film, and the results are for that structure. In PET-MAD this placing takes 0.51 J/m² to part, against a median of 0.50 for all 16."]}, "run_times": ["search of a film's placings with PET-MAD (128 atoms): 107 s on 16 vCPUs (AMD EPYC).", "r²SCAN+rVV10 relaxation of a slab, 5 runs (48 to 128 atoms): 103 to 1,607 s each on 16 vCPUs (AMD EPYC, Intel Xeon).", "r²SCAN+rVV10 levels of a slab (128 atoms): 171 s on 16 vCPUs (AMD EPYC)."]}